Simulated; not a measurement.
{"formula": "Sr3CaGa2", "space_group": "Immm", "property": "orbital make-up of the electronic states", "method": {"name": "r²SCAN, with Löwdin's projections of the states", "program": "our DFT code", "known_error": "In our tests on 61 crystals, our DFT code and VASP agreed within 0.05 eV on a centre and 1 point on a share nine times in ten, but another choice of orbitals often changes a share by 10 to 60% of itself, and typically moves a centre by 0.1 eV, or by 0.3 for an early metal's d and 0.7 for a metal's p."}, "notes": ["Our DFT code projects the states on free atoms' orbitals, made orthogonal by Löwdin's method, and our own script averages over energy, so counts and shares are approximate."], "caution": "Some of these results are doubtful; see the notes after them.", "values": {"filled_shells": null, "shares_at_the_fermi_level_percent": null}, "structure": {"cell": {"a": 5.094, "b": 5.298, "c": 15.977}, "sites": [["Sr", "2a", 0, 0, 0], ["Sr", "4j", 0.5, 0, 0.1884], ["Ca", "2c", 0.5, 0.5, 0], ["Ga", "4j", 0.5, 0, 0.3863]], "relaxed_in": "r²SCAN", "starting_structure": "a calculated one from the Alexandria database"}, "ground_state": {"method": "r²SCAN", "program": "our DFT code", "energy_above_hull_meV_per_atom": 110, "magnetic_order": "ferromagnetic", "kind_of_order_is_decided_in_this_method": false}, "notes_on_the_results": {"notes": ["A run for this analysis departs from the ground state's: a moment differs by 0.27 μB. So one of the two isn't converged, or they are in different states. For that reason its figures, which follow, don't count as the crystal's values. Filled states per atom, of the shells that this analysis covers, with their centre, and in brackets their mean energies around the 10% and the 90% mark: Ga 4s, 1.7 electrons at −5.62 eV (−6.32 to −3.63); Ga 4p, 3.3 electrons at −0.91 eV (−2.05 to −0.19). Energies are from the Fermi level, and states are counted down to −17 eV. A shell may have gaps between its marks, and a little weight in a distant band can pull either one far out.", "A run for this analysis departs from the ground state's: a moment differs by 0.27 μB. So one of the two isn't converged, or they are in different states. For that reason its figures, which follow, don't count as the crystal's values. States at the Fermi level, per eV and per atom of each element: Sr 4d 0.563, Ca 3d 0.462, Ga 4s 0.010 and Ga 4p 0.606. So the states there are 45% Sr 4d, 12% Ca 3d, 1% Ga 4s, 32% Ga 4p and 10% in other orbitals. The d shells of Sr and Ca are wide enough to take in part of their neighbours' states, so their shares can be too high. All the states, of both spins, per eV and atom: 0.629 at the Fermi level. Below it they average 1.016 over 0.3 eV and 0.787 over 1.5 eV, and above it 1.049 and 0.719. Within 1.5 eV of the Fermi level, and averaged over about 0.1 eV, that density is highest (1.27) at −0.30 eV, and stays above half of that from −0.97 to −0.03 eV. It is lowest (0.16) at +0.45 eV.", "The remaining notes are on the crystal's structure and ground state.", "The magnetic order is undecided, since no order with opposed spins was tried. DFT often gives a metal weak moments that the real one lacks, so this one's may not be real."]}, "run_times": {"this_property": ["Our DFT code, r²SCAN single point with density of states, 8 runs (6 atoms, 14×14×14 k-mesh for the density of states, spin-polarised): from 2.2 min (8×8×8 k-mesh) to 3.5 min (11×11×11 k-mesh) on 16 vCPUs, summing to 22 min.", "Of these, the runs added for the analysis of the shells (methods run: r²SCAN) used 3.0 vCPU-hours.", "Of these, the runs added for the analysis of the Fermi level (methods run: r²SCAN) used 2.8 vCPU-hours.", "A calculation may also rest on runs that weren't added for it."]}}